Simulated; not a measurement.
{"material": "amorphous Ta₇₄Te₂₆ oxide", "nominal_atomic_percent": {"O": 70.33, "Ta": 21.96, "Te": 7.72}, "how_its_cells_were_made": "The learned potential PET-MAD-S 1.6 cooled 6 melts of about 100 atoms (starting temperature 4000 to 4400 K) at 88 to 96 K/ps, with its pressure corrected to DFT's, to 45% of their starting temperature, and then to 300 K in a few ps. VASP, in r²SCAN+rVV10 without spin, then relaxed each glass's atoms and volume at 0 K. Springs kept the hot anions from pairing. So fast a quench leaves more disorder than a real glass has, and the composition may really crystallise or unmix.", "cell": "Number 6 of 6. One cell's values scatter about the glass's.", "atoms_in_the_cell": {"O": 71, "Ta": 22, "Te": 8}, "structure": {"method": "A learned potential's quench, last relaxed in r²SCAN+rVV10 by our DFT code.", "cubic_cell_side_angstrom": 11.465, "positions_angstrom": {"O": [[1.25, 0.31, 3.68], [8.11, 2.29, 6.56], [9.3, 5.78, 10.95], [3.4, 6.13, 6.64], [11.27, 6.64, 4.71], [9.27, 2.03, 9.81], [0.7, 11.44, 6.53], [9.81, 5.7, 6.98], [3.83, 1.93, 3.27], [8.15, 1.36, 0.72], [6.16, 6.63, 11.21], [6.6, 10.01, 3.95], [6.6, 9.19, 9.68], [1.42, 2.64, 6.18], [5.96, 6.99, 6.45], [6.9, 4.68, 5.47], [8.47, 6.22, 2.25], [3.97, 3.77, 5.3], [8.71, 7.4, 4.88], [6.36, 0.53, 10.43], [10.4, 3.6, 0.34], [5.59, 5.45, 2.07], [9.84, 4.0, 5.13], [5.84, 2.9, 1.53], [11.11, 8.98, 11.31], [10.57, 4.98, 2.69], [10.54, 1.55, 4.65], [3.87, 10.37, 2.74], [8.02, 0.14, 8.41], [5.63, 1.64, 7.86], [8.59, 3.35, 2.53], [8.08, 4.47, 8.25], [2.15, 1.41, 1.39], [0.37, 1.82, 8.68], [3.91, 0.86, 11.07], [3.08, 2.66, 8.3], [9.19, 10.57, 10.94], [7.36, 9.83, 1.25], [7.78, 7.05, 8.58], [1.29, 3.37, 3.83], [3.55, 4.94, 9.71], [5.43, 8.16, 1.93], [4.77, 7.66, 8.64], [3.55, 3.55, 0.67], [11.44, 1.02, 11.2], [10.39, 7.41, 9.11], [5.6, 0.54, 1.76], [3.19, 6.09, 1.05], [2.78, 11.37, 8.26], [0.36, 9.5, 4.24], [10.64, 4.38, 9.18], [3.3, 0.92, 5.94], [10.33, 10.86, 1.91], [2.68, 7.93, 2.95], [1.32, 3.48, 10.75], [8.9, 8.82, 2.97], [5.22, 10.04, 7.19], [10.75, 7.83, 1.94], [1.44, 10.26, 1.57], [0.89, 6.91, 7.35], [1.09, 6.35, 10.73], [5.26, 4.42, 7.59], [11.02, 2.02, 2.2], [8.5, 8.06, 0.0], [4.5, 6.21, 4.21], [7.58, 9.2, 6.61], [3.0, 9.88, 5.0], [5.03, 9.79, 0.2], [2.67, 8.85, 7.43], [9.46, 10.53, 5.11], [7.56, 4.2, 0.28]], "Ta": [[5.63, 10.18, 2.3], [5.06, 5.43, 5.86], [9.17, 4.77, 1.15], [3.49, 10.43, 6.71], [9.57, 9.3, 1.15], [11.3, 11.28, 4.9], [2.82, 2.45, 4.8], [8.29, 0.56, 10.4], [11.03, 2.77, 10.2], [0.46, 0.49, 1.43], [9.86, 6.94, 3.32], [6.71, 8.42, 11.41], [3.94, 1.83, 1.36], [10.91, 3.18, 3.62], [1.73, 1.39, 7.55], [2.4, 4.91, 11.14], [2.03, 9.7, 3.3], [8.42, 4.17, 6.4], [8.18, 9.22, 4.8], [9.3, 5.78, 9.09], [6.51, 8.19, 7.87], [4.18, 6.84, 2.47]], "Te": [[5.79, 4.78, 0.36], [4.73, 3.22, 8.87], [4.82, 10.96, 10.17], [7.32, 1.93, 2.28], [7.05, 0.76, 6.98], [2.99, 7.14, 8.16], [0.15, 5.62, 6.24], [0.45, 8.02, 9.99]]}}, "density": {"method": "The volume that VASP's r²SCAN+rVV10 gave after the learned potential's quench.", "known_error": "It was 4% from the measured density (root mean square) in 45 oxide glasses and dense films.", "g_per_cm3": 6.76}, "thermal_conductivity": {"method": "Calculated by the harmonic theory of Allen and Feldman, in r²SCAN+rVV10 without spin, by our plane-wave PAW DFT code. That relaxed the cell's atoms again at its volume, to 0.003 eV/Å, and found its force constants by perturbation theory, at 500 eV and Γ. They were interpolated to 4×4×4 wavevectors, with the long-ranged forces of the Born charges. A mode's diffusivity sums its couplings to the others by the heat flux, and we gave that sum's delta function a Gaussian's standard deviation of 1 meV, which is four spacings of the lower half of the modes. The modes have Bose–Einstein statistics, and the structure is frozen at every temperature. Anharmonicity, the long free paths of sound waves, any electrons' heat and a film's interfaces are left out.", "known_error": "It usually reads low, and it failed its check on films. For about 55 bulk oxide glasses at room temperature, it gave a median 0.8 of the measured value, and 0.65 to 1.1 for eight in ten. About a quarter of those were measured as diffusivities, which we multiplied by our own heat capacities. For 19 oxide and nitride films the median was 0.8 too, but that range was 0.5 to 1.6, and it predicted the changes between one laboratory's films no better than assuming none. In–Zn and In–Ga–Zn oxides read 0.45 to 0.75, and no oxide of Hf or Zr could be checked. Other temperatures are nearly unchecked, and the cold values can be much lower still, as Si₃N₄'s was at 100 K.", "at_300_k_w_per_m_k": 0.605, "along_x_y_and_z_at_300_k_w_per_m_k": [0.617, 0.619, 0.581], "by_temperature_w_per_m_k": {"100 K": 0.343, "150 K": 0.444, "200 K": 0.515, "250 K": 0.567, "300 K": 0.605, "400 K": 0.657, "500 K": 0.689, "600 K": 0.708}}, "dielectric_response": {"method": "Perturbation theory in r²SCAN+rVV10 by our DFT code, on a shifted 2×2×2 mesh, with the ions' part from the harmonic modes at Γ. One soft mode can dominate that part in a cell.", "known_error": "These weren't themselves checked against measurements. In 356 oxide cells both constants were a median 2% above those of a method in VASP, whose static constant erred by about 25% against measured oxides. That one was 1.6 to 1.8 times too high for five of nine films with much La or Zr, and only 0.4 to 0.6 of the four highest measured constants, those of Nb₂O₅, SrTa₂O₆, LaLuO₃ and a bismuth borate.", "electronic_dielectric_constant": 4.24, "static_dielectric_constant": 18.6, "mean_born_charges_e": {"O": -2.46, "Ta": 6.38, "Te": 4.25}}, "run_times": ["r²SCAN+rVV10 relaxation, perturbation theory with a field and Allen–Feldman sums in our DFT code (101 atoms): 715 s on 16 vCPUs (AMD EPYC)."]}